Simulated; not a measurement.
{"guest": "Ru", "face": "ZrSi₂(021)", "about": "Ru in place of Zr, from the face inwards. That bears on whether it gathers at the face of a growing film of ZrSi2, or is buried in it. The face was cut from the crystal with a = 3.70, b = 14.79, c = 3.67 Å, with Si outermost.", "method": "Plane-wave PAW DFT in VASP 6.6.1, with its usual datasets at 450 eV. rev-vdW-DF2 made the structures, from the proposals of the learned potential PET-MAD. RPBE, BEEF-vdW and r²SCAN+rVV10 are single points on those, with all lengths scaled to each one's own lattice. The face is an ideal one, in a small cell with no other defect, and energies are electronic unless they say otherwise. The slab is Zr16Si32, 12.2 Å thick with its lowest 16 atoms held, in a cell of 0.61 nm² by 25.7 Å. Its k-mesh is 3×3 for structures and 4×5 shifted for energies, which are extrapolated from a Gaussian smearing of 0.2 eV, and have a dipole correction. The slab's runs have no spin, and each state was tested for a magnet from one start in rev-vdW-DF2. Against rev-vdW-DF2's, lengths are +0.7% in RPBE, +0.0% in BEEF-vdW, -0.2% in r²SCAN+rVV10. The guest is counted from solid Ru, and the atom that it replaces from solid Zr, which needn't be in equilibrium with this compound.", "search": "One Zr atom was replaced in each of 3 of its planes. At each site, PET-MAD relaxed 32 starts up to 1.5 Å off the site, and DFT the lowest one or two that stayed within 2.4 Å of it and left the other atoms on theirs. Any structure in which whole planes of the film had slid was set aside, even if lower, since these values are for the unfaulted film. The guest may be lower between the atoms, on top of the face, or where a neighbour has filled the site, none of which is sought here, and nor is any barrier.", "known_errors": ["Our check against measurements, mostly quoted ones, had only lone atoms in pure metals, with no halogen and only two on a lattice site. It added the interstitials' zero-point energies. For the deepest H's energy against the enthalpy of solution in the bulk, in 14 cases (H), rev-vdW-DF2 was off by a mean 0.11 eV (24% of their mean size), and by 21% in the changes between them, which met our mark. The first figure is 42% in RPBE, 52% in BEEF-vdW and 23% in r²SCAN+rVV10. For the face's state against the deepest, beside the enthalpy of segregation, in 15 cases (C, S, Si and H), rev-vdW-DF2 was off by a mean 0.29 eV (23% of their mean size), and by 56% in the changes between them, which missed our mark. The first figure is 25% in RPBE, 25% in BEEF-vdW and 30% in r²SCAN+rVV10. Those on a lattice site were off by 0.70 eV (50%) and 0.75 eV (79%), against measurements that we had marked beforehand as weak.", "In random samples, the differences between a case's states and tops moved by a mean 0.01 eV (1% of their mean size) and at most 0.10 eV, in 174 cases, with two more k-points each way in rev-vdW-DF2. Lone atoms' formation energies then moved by a mean 0.01 eV (1% of their mean size) and at most 0.14 eV, in 171 cases. The Bader charges' grid wasn't tested.", "Our DFT code, a second code with its own datasets, differed on the energies between states and tops by a mean 0.02 eV (1% of their mean size) and at most 0.14 eV, in 122 cases, and in r²SCAN+rVV10 by a mean 0.02 eV (1% of their mean size) and at most 0.15 eV, in 122 cases. It didn't repeat the formation energies.", "On lattice sites, a larger slab moved those differences in rev-vdW-DF2 by a mean 0.11 eV (13% of their mean size) and at most 0.53 eV, in 18 cases, and the formation energies by a mean 0.09 eV (5% of their mean size) and at most 0.59 eV, in 20 cases.", "Between the atoms, a larger slab moved those differences in rev-vdW-DF2 by a mean 0.08 eV (4% of their mean size) and at most 0.37 eV, in 9 cases, and the formation energies by a mean 0.05 eV (4% of their mean size) and at most 0.20 eV, in 9 cases.", "With three times the starts, on the same potential, 1 of 119 states and 1 of 15 tops were new or over 0.05 eV lower."], "sites": [{"site_under_the_outermost_atoms_Å": 1.1, "the_guest_lies": "in the site", "formation_energy_eV": {"rev-vdW-DF2": 1.29, "RPBE": 1.13, "BEEF-vdW": 1.13, "r²SCAN+rVV10": 1.32, "range": "0.19 eV, 16% of their mean size", "signs": "agree"}, "energy_over_that_at_4.6_Å_eV": {"rev-vdW-DF2": -1.4, "RPBE": -1.37, "BEEF-vdW": -1.4, "r²SCAN+rVV10": -1.54, "range": "0.17 eV, 12% of their mean size", "signs": "agree"}, "in_rev-vdW-DF2": {"move_off_the_site_Å": 0.51, "height_over_the_clean_face's_outermost_atoms_Å": -1.52, "nearest_neighbours_Å": {"Si": [2.41, 2.5, 2.56, 2.57, 2.58, 2.59, 2.7, 2.71]}, "bader_charge_e": -0.65, "largest_move_of_a_film_atom_Å": 0.58, "it_and_its_neighbours_Å": "Ru 0.00 0.00 -1.52; Si -0.84 -0.18 -3.76; Si -2.26 -0.49 -0.56; Si -2.03 1.49 -1.99; Si -1.24 -2.19 -2.00; Si 2.07 -1.32 -2.30; Si 1.30 2.11 -2.29; Si 1.36 1.75 0.04; Si 1.99 -0.98 0.03"}}, {"site_under_the_outermost_atoms_Å": 4.3, "the_guest_lies": "in the site", "formation_energy_eV": {"rev-vdW-DF2": 2.77, "RPBE": 2.58, "BEEF-vdW": 2.63, "r²SCAN+rVV10": 2.94, "range": "0.36 eV, 13% of their mean size", "signs": "agree"}, "energy_over_that_at_4.6_Å_eV": {"rev-vdW-DF2": 0.08, "RPBE": 0.09, "BEEF-vdW": 0.11, "r²SCAN+rVV10": 0.08, "range": "0.03 eV, of values near zero", "signs": "agree"}, "in_rev-vdW-DF2": {"move_off_the_site_Å": 0.4, "height_over_the_clean_face's_outermost_atoms_Å": -4.52, "nearest_neighbours_Å": {"Si": [2.54, 2.54, 2.57, 2.57, 2.63, 2.68, 2.68, 2.74]}, "bader_charge_e": -0.56, "largest_move_of_a_film_atom_Å": 0.24, "it_and_its_neighbours_Å": "Ru 0.00 0.00 -4.52; Si -2.35 -0.49 -3.70; Si -1.16 -2.11 -5.33; Si -1.93 1.50 -5.31; Si -0.77 -0.13 -6.97; Si 0.71 -1.57 -2.54; Si 2.15 -1.24 -5.52; Si -0.06 1.81 -2.54; Si 1.39 2.13 -5.53"}}, {"site_under_the_outermost_atoms_Å": 4.6, "the_guest_lies": "in the site", "formation_energy_eV": {"rev-vdW-DF2": 2.69, "RPBE": 2.49, "BEEF-vdW": 2.52, "r²SCAN+rVV10": 2.86, "range": "0.37 eV, 14% of their mean size", "signs": "agree"}, "in_rev-vdW-DF2": {"move_off_the_site_Å": 0.36, "height_over_the_clean_face's_outermost_atoms_Å": -4.69, "nearest_neighbours_Å": {"Si": [2.49, 2.53, 2.54, 2.62, 2.64, 2.7, 2.7, 2.89]}, "bader_charge_e": -0.56, "largest_move_of_a_film_atom_Å": 0.18, "it_and_its_neighbours_Å": "Ru 0.00 0.00 -4.69; Si 2.37 0.43 -5.34; Si -0.58 1.59 -6.57; Si 1.14 2.05 -3.72; Si 1.89 -1.57 -3.76; Si 0.20 -1.88 -6.53; Si 0.67 0.03 -2.07; Si -2.00 1.17 -3.29; Si -1.29 -2.19 -3.31"}}], "run_times": ["rev-vdW-DF2 single points on a crystal at several volumes in VASP, 3 runs (2 to 6 atoms): 289 to 877 s each on 16 vCPUs (AMD EPYC, Intel Xeon).", "RPBE single points on a crystal at several volumes in VASP, 3 runs (2 to 6 atoms): 45 to 248 s each on 16 vCPUs (AMD EPYC, Intel Xeon).", "BEEF-vdW single points on a crystal at several volumes in VASP, 3 runs (2 to 6 atoms): 356 to 932 s each on 16 vCPUs (AMD EPYC, Intel Xeon).", "r²SCAN+rVV10 single points on a crystal at several volumes in VASP, 3 runs (2 to 6 atoms): 132 to 2,069 s each on 16 vCPUs (AMD EPYC).", "a search with the learned potential PET-MAD, 4 runs (48 atoms): 25 to 51 s each on 16 vCPUs (AMD EPYC, Intel Xeon).", "rev-vdW-DF2 relaxation of a slab in VASP, with the learned potential PET-MAD choosing the steps, 5 runs (48 atoms): 374 to 774 s each on 16 vCPUs (AMD EPYC, Intel Xeon).", "rev-vdW-DF2 single point on a slab in VASP, with Bader's charges by critic2, 4 runs (48 atoms): 381 to 546 s each on 16 vCPUs (AMD EPYC, Intel Xeon).", "RPBE, BEEF-vdW and r²SCAN+rVV10 single points on a slab in VASP, 4 runs (48 atoms): 1,212 to 3,329 s each on 16 vCPUs (AMD EPYC, Intel Xeon).", "rev-vdW-DF2 test for spin in VASP, 4 runs (48 atoms): 833 to 1,583 s each on 16 vCPUs (AMD EPYC, Intel Xeon)."]}